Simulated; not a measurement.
{"formula": "LiNiAsO4", "space_group": "Pnma", "property": "Bader charges", "method": {"name": "r²SCAN+U (U = 2.4 eV on Ni), with Bader's analysis of the density", "program": "our DFT code", "known_error": "In our tests on over 100 crystals, our DFT code's and VASP's mean charges of an element differed by 0.01 e in the median, and by about 0.3 e at most, in perchlorates, where our DFT code's match a calculation with all the electrons."}, "notes": ["A Bader charge is not an oxidation state: in a salt it's usually smaller, and in an alloy it also counts how the atoms share the space.", "Our own script averages the atoms' charges, and gives any maximum of the density on a bond between two like atoms of a non-metal or metalloid to those atoms.", "The remaining notes are on the crystal's structure and ground state.", "In our tests on oxides of divalent Mn or Ni, the gap in r²SCAN with a U was mostly too narrow, by up to 1.8 eV.", "r²SCAN+U can choose the wrong magnetic order, or give one to a crystal that really has none."], "structure": {"cell": {"a": 10.294, "b": 5.909, "c": 4.861}, "sites": [["Li", "4a", 0, 0, 0], ["Ni", "4c", 0.2283, 0.25, 0.4926], ["As", "4c", 0.4065, 0.25, 0.9336], ["O", "4c", 0.0574, 0.25, 0.7058], ["O", "4c", 0.4043, 0.25, 0.2781], ["O", "8d", 0.1691, 0.5284, 0.273]], "relaxed_in": "r²SCAN+U (U = 2.4 eV on Ni)", "starting_structure": "a calculated one from the Materials Project"}, "values": {"mean_charges_e": {"Li": 0.91, "Ni": 1.39, "As": 2.77, "O": -1.27}, "mean_basin_volumes_Å3": {"Li": 3.0, "Ni": 9.1, "As": 7.5, "O": 13.5}}, "ground_state": {"method": "r²SCAN+U", "program": "our DFT code", "energy_above_hull_meV_per_atom": 5, "magnetic_order": "antiferromagnetic"}, "run_times": {"this_property": ["Our DFT code, r²SCAN+U single point with Bader charges (28 atoms, 140 k-points, spin-polarised): 68 s on 16 vCPUs (AMD EPYC)."]}}